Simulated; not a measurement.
{"formula": "Tl3TiF6", "space_group": "Immm", "property": "surface energy and band edges", "of": {"face": "(1 0 1)", "terminations": ["half a plane of Tl, with 2 F at 0.20 Å beneath it as cut", "half a plane of Tl, with Tl at 1.07 Å and Tl at 2.14 Å beneath it as cut"]}, "method": {"name": "r²SCAN+U (U = 1.4 eV on Ti) on a slab", "program": "dft"}, "notes": ["The cut leaves half of one plane on each side, and a face that ends in a whole plane can have very different values.", "The cut breaks 23.1 Tl–F (2.66 to 2.98 Å) bonds per nm², for the two new faces together.", "The slab's two sides differ, so its energy and stress are their means, and any pair of numbers is in the order of the terminations.", "In the slab, the orbitals that have a U started from the crystal's own filling. The free atoms were slightly shaken. The outer ions' other fillings weren't searched, and one may lie lower.", "The slab is bare and stoichiometric. A learned potential (PET-OMat) chose its cut and starting positions, from which r²SCAN+U relaxed it, with its middle held.", "The values leave out spin–orbit coupling.", "The remaining notes are on the crystal's structure and ground state.", "In our tests on five chlorides and bromides, the gap in r²SCAN with a U was up to 1.5 eV too narrow. We have tested no fluoride, whose gap may be several eV too narrow.", "With spin–orbit coupling a gap in r²SCAN+U is usually too narrow, so it needn't be nearer the real one than the gap without.", "r²SCAN+U can choose the wrong magnetic order, or give one to a crystal that really has none.", "A U can give moments to a compound with one d electron that really has none, as it does the metal SrVO₃, and VO₂, whose ions really pair.", "With a U, an order of the d orbitals can distort a crystal far more than it really does."], "caution": "Some of these results are doubtful; see the notes after them.", "values": {"mean_surface_energy_J_per_m2": null, "ionisation_energy_eV": null, "electron_affinity_eV": null}, "structure": {"cell": {"a": 5.97, "b": 7.056, "c": 9.308}, "sites": [["Tl", "2a", 0, 0, 0], ["Tl", "4j", 0.5, 0, 0.2869], ["Ti", "2c", 0.5, 0.5, 0], ["F", "4i", 0, 0, 0.2856], ["F", "8n", 0.2518, 0.3158, 0]], "relaxed_in": "r²SCAN+U (U = 1.4 eV on Ti)", "starting_structure": "a calculated one from the Materials Project", "slab": {"atoms": 60, "thickness_A": 15.1, "surface_cell": {"a": 7.06, "b": 11.06, "gamma": 90.0}}}, "ground_state": {"method": "r²SCAN+U", "program": "dft", "energy_above_hull_meV_per_atom": 51, "magnetic_order": "ferromagnetic", "kind_of_order_is_decided_in_this_method": false}, "notes_on_the_results": {"notes": ["Those differ slightly, which adds to the error of any difference between the runs, and can by itself fail a check.", "The slab, or the cell that it's set against, may not have kept the crystal's state of spins and orbitals, since the slab has under a quarter of that cell's gap. So its figures are unreliable, and none is given as a value.", "The remaining notes are on the crystal's structure and ground state.", "The crystal's relaxation began in space group Fm-3m with 10 atoms in the primitive cell, and didn't keep that symmetry.", "Another structure of this formula, one from the Materials Project in space group Immm too but with its atoms arranged differently, lies 6 meV per atom below the crystal.", "The magnetic order is undecided, since the lowest states are too close to rank with confidence."], "on_the_method": {"known_error": "None applies, since it gives no value."}}, "run_times": {"this_property": ["The learned potential PET-OMat, first guess at the structure, which DFT may not use (10 atoms): 8 s on 4 vCPUs (AMD EPYC).", "The learned potential PET-OMat, screening and relaxations of candidate slabs, 3 runs (at most 96 atoms): from 3.4 min (1 face) to 13 min (12 faces) on 16 vCPUs (AMD EPYC), summing to 20 min.", "r²SCAN+U single point, 13 runs (spin-polarised): from 11 s (20 atoms, 40 k-points) to 11 min (60 atoms, 40 k-points, cell with vacuum) on 16 vCPUs, summing to 33 min.", "r²SCAN+U single point, 2 runs (spin-polarised): 37 s (10 atoms, 80 k-points) and 40 s (20 atoms, 30 k-points) on 4 vCPUs (Intel Xeon).", "r²SCAN+U relaxation in a fixed cell, 10 runs (spin-polarised): from 62 s (20 atoms, 30 k-points, 11 steps) to 42 min (60 atoms, 18 k-points, cell with vacuum, 16 steps) on 16 vCPUs, summing to 92 min.", "r²SCAN+U relaxation in a fixed cell, with its SCF unconverged (60 atoms, 6 k-points, spin-polarised, cell with vacuum): 9.7 min on 16 vCPUs (AMD EPYC).", "r²SCAN+U relaxation in a fixed cell (60 atoms, 6 k-points, spin-polarised, cell with vacuum, 24 steps): 2.0 h on 32 vCPUs (AMD EPYC).", "r²SCAN+U single point (30 atoms, 16 k-points, spin-polarised, cell with vacuum): 10 min on 16 vCPUs (AMD EPYC).", "r²SCAN+U single point with band energies (60 atoms, 8 k-points, bands at 17 k-points, spin-polarised, cell with vacuum): 2.0 min on 16 vCPUs (AMD EPYC).", "r²SCAN+U single point with band energies (10 atoms, 45 k-points, bands at 1 k-point, spin-polarised): 17 s on 4 vCPUs (Intel Xeon).", "HSE06 single point with band energies (10 atoms, 45 k-points, bands at 5 k-points, spin-polarised): 13 s on 16 vCPUs (AMD EPYC).", "Together these used 109 vCPU-hours.", "These runs were for 5 cuts of its faces together."]}}